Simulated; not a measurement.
{"formula": "Cu2GaAlSe2S2", "space_group": "C2", "property": "point defect", "of": {"defect": "interstitial H"}, "method": {"name": "r²SCAN supercell at one k-point, searched from several starting structures in PBEsol, corrected for its size, and set against HSE06's band edges", "program": "VASP 6.6.1, with our DFT code for the band edges and the permittivity, and pydefect 0.10.1 for the correction", "known_error": "Hydrogen's levels were 0.07 eV from measured ones on average in eight semiconductors; formation energies were 0.5 eV off for Schottky and Frenkel pairs, nearly all in halides, and a like calculation of neutral oxygen vacancies was 0.8 eV off."}, "notes": ["Charges from +1 to −1 were calculated, in a supercell of 48 atoms whose images lie 10.2 Å apart. There, at one mean-value k-point, away from Γ, VASP relaxed twelve defect structures with PBEsol, and then, with r²SCAN, the best at each charge that the defect held. A relaxation stops, often at its first step in the second functional, once it is predicted to gain under 4 meV more in the first or 8 meV in the second, and that gain is counted. One that runs out of steps may have up to 50 meV left. The size correction (after Kumagai and Oba) uses a static permittivity of 9.2 to 9.9 by axis.", "H₂ is taken as no richer than at 1000 K and 1 bar, and all else is at 0 K. Steam and hydrogen's other gaseous compounds are counted only as solids at 0 K, so in a crystal that hydrogen reduces easily the true formation energy is higher.", "The remaining notes are on the crystal's structure and ground state.", "r²SCAN puts Cu's and Ag's filled d levels too high, so such a compound's gap is typically 0.6 to 1.1 eV too narrow, and can close."], "caution": "Some of these results are doubtful; see the notes after them.", "structure": {"cell": {"a": 7.705, "b": 10.788, "c": 5.462, "beta": 135.1}, "sites": [["Cu", "2a", 0, 0, 0], ["Cu", "2b", 0, 0.2795, 0.5], ["Ga", "2a", 0, 0.5131, 0], ["Al", "2b", 0, 0.7711, 0.5], ["Se", "4c", 0.2442, 0.1417, 0.9971], ["S", "4c", 0.249, 0.8897, 0.5072]], "relaxed_in": "r²SCAN", "starting_structure": "a calculated one from the Materials Project"}, "values": {"host_band_gap_eV": 2.17, "stable_charges": [1, 0, -1], "transition_levels": [{"charges": "+1/0", "above_valence_band_eV": 1.05, "below_conduction_band_eV": 1.12}, {"charges": "0/-1", "above_valence_band_eV": 1.16, "below_conduction_band_eV": 1.01}], "formation_energy_with_fermi_level_at_valence_band_top_eV": {"+1": 0.94, "0": 2.0, "-1": 3.15}, "formation_energy_with_fermi_level_in_mid_gap_eV": 2.0, "growth_for_these_energies": {"favours_the_defect": "most", "chemical_potentials_from_elements_at_0_K_eV": {"H": -0.71}, "in_equilibrium_with": ["H₂ gas at 1000 K and 1 bar"]}, "unpaired_electrons": {"+1": 0, "0": 1, "-1": 0}}, "ground_state": {"method": "r²SCAN", "program": "our DFT code", "energy_above_hull_meV_per_atom": 30, "magnetic_order": "none"}, "notes_on_the_results": {"notes": ["Aligned by the mean electrostatic potential, HSE06's valence-band top lies 0.70 eV below r²SCAN's, and its conduction-band bottom 0.13 eV above r²SCAN's, whose gap is 1.34 eV with the supercell's settings. Unless it is said below, a deep level stays put while those edges move, so its depth changes by that edge's shift.", "At a charge of +1, it has 1 S at 1.40 Å, and one Cu atom has moved 0.7 Å away from it. At a charge of 0, with one unpaired electron and 62% of the atoms' spin on two Cu and one H, it has 2 Cu at 1.70 to 1.79 Å. At a charge of −1, it has 1 Al at 1.72 Å and 1 Ga at 1.78 Å.", "At a charge of +1 the defect can capture an electron from the conduction-band bottom, which frees 1.12 eV. Its luminescence isn't settled, since with the atoms held the charge of 0 didn't stay on the defect, so these numbers are only for information. The atoms then rearrange, by 9.7 amu^½ Å in mass-weighted distance, and give 1.58 eV to phonons, which is more than that, so it gives off no light. Of that relaxation, 0.04 eV is the correction for the cell's size, mostly for the ions' polarisation beyond it. The motion and its forces are only those within the cell. An atom moves by 1.5 Å or more, so that distance is too long if a like site lies nearer. By the forces that set off that motion, the phonons' mean energy is 13 meV, and so the Huang–Rhys factor is 122. The two states' parabolas cross 0.03 eV up, which is the classical barrier to capture without light. Any error in HSE06's gap passes into these energies.", "The charge 0 is stable by only 0.05 eV, which is within this method's error, so it may not be stable at all. Only its likeliest places were calculated, so a lower one may have been missed. Only the nearest neighbours are listed, so longer bonds may be left out."]}, "run_times": {"this_property": ["Our DFT code, r²SCAN single point (8 atoms, 75 k-points): 11 s on 4 vCPUs (Intel Xeon 6975P-C).", "Our DFT code, HSE06 single point with band energies (8 atoms, 112 k-points, bands at 3 k-points): 2.0 min on 16 vCPUs (AMD EPYC).", "Our DFT code, r²SCAN single point with band energies (8 atoms, 128 k-points, bands at 4 k-points): 14 s on 4 vCPUs (AMD EPYC).", "Our DFT code, r²SCAN DFPT Γ-point phonons, permittivity and Born charges with their ground state (8 atoms, 128 k-points, further k-points of its own for the field's response): 93 s on 16 vCPUs (AMD EPYC).", "pydefect, finite-size charge corrections, 13 runs: 2 to 3 s each on 4 vCPUs (AMD EPYC), summing to 37 s.", "Its runs, timed or not, include those on the perfect crystal, and any on an element, but not those behind its hull of competing phases."]}}